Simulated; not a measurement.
{"formula": "Nb4VS8", "space_group": "P6_3/mmc", "property": "pair of antisites", "of": {"defect": "Nb and V on each other's sites", "charge": 0}, "method": {"name": "r²SCAN supercell, relaxed in a fixed cell", "program": "dft", "known_error": "It wasn't checked against measurement; in our tests larger cells changed it by up to 0.52 eV, and may change it by more where the two atoms aren't neighbours or leave their sites."}, "notes": ["Two nearby atoms of unlike elements, from among Nb and V, were exchanged in a ferromagnetic supercell of 78 atoms that repeats every 11.6 Å, and all atoms were relaxed in the fixed cell.", "An element's sites are numbered in the order in which the structure lists them.", "The remaining notes are on the crystal's structure and ground state.", "Without a U, r²SCAN can turn an insulating sulfide or selenide with moments into a metal, as r²SCAN did GaV₄S₈ in our tests, though most such metals had no gap in HSE06 either.", "r²SCAN can give a metal moments that are too large, or that the real one lacks, and can choose the wrong order."], "caution": "The crystal's structure or ground state is in some doubt; see the notes after the results.", "values": {"energy_to_exchange_two_nearby_atoms_eV": 1.23}, "structure": {"cell": {"a": 6.685, "c": 12.232}, "sites": [["Nb", "2b", 0, 0, 0.25], ["Nb", "6h", 0.4947, 0.9894, 0.25], ["V", "2a", 0, 0, 0], ["S", "4f", "1/3", "2/3", 0.1208], ["S", "12k", 0.1661, 0.3322, 0.6224]], "relaxed_in": "r²SCAN", "starting_structure": "a calculated one from the Materials Project"}, "ground_state": {"method": "r²SCAN", "program": "dft", "energy_above_hull_meV_per_atom": 0, "magnetic_order": "ferromagnetic", "kind_of_order_is_decided_in_this_method": false}, "notes_on_the_results": {"notes": ["The cheapest pair is Nb1–V (3.06 Å), whose exchange takes 1.23 eV.", "The mean distance to the atoms that were nearest to each site goes from 2.48 to 2.40 Å with V on Nb1's site (6 S) and from 2.44 to 2.47 Å with Nb on V's site (6 S).", "The exchanged atoms' moments: V −0.4 μB, against +1.8 on its own site; Nb +0.8 μB, against +0.0 on its own site. Each is counted in a sphere whose size follows the atom's shortest bond, so part of a change can come from that. It changes the crystal's net moment by −0.92 μB.", "A learned potential (PET-OMat) gave DFT its first guesses, and found no other low minimum by pushing the atoms around this pair, leaving aside any in which it goes back. Also relaxed: Nb2–V (4.53 Å), 0.20 eV higher; another Nb2–V (4.53 Å), 0.20 eV higher. That comparison is only on the relaxation's coarser k-points.", "The remaining notes are on the crystal's structure and ground state.", "The magnetic order is undecided, since the lowest states are too close to rank with confidence."]}, "run_times": {"this_property": ["The learned potential PET-OMat, relaxations of a supercell with an antisite pair (78 atoms, 3 defect positions): 26 s on 16 vCPUs (AMD EPYC).", "r²SCAN relaxation in a fixed cell, 7 runs (78 atoms, 16 k-points, spin-polarised): from 1.8 min (5 steps) to 3.8 min (4 steps) on 16 vCPUs (AMD EPYC), summing to 20 min.", "r²SCAN single point, 10 runs (spin-polarised): from 13 s (26 atoms, 48 k-points) to 7.2 min (78 atoms, 5×5×5 k-mesh) on 16 vCPUs (AMD EPYC), summing to 21 min.", "Together these used 11 vCPU-hours.", "Its runs, timed or not, include those on the perfect crystal."]}}